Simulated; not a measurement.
{"formula": "Li2Mn3TeO8", "space_group": "C2/c", "property": "a calculation that gave no result", "of": {"calculation": "magnetocrystalline anisotropy", "settings": {"functional": "r2SCAN", "self-consistent": false}}, "method": {"name": "magnetocrystalline anisotropy, for the crystal as relaxed in r²SCAN+U (U = 1.7 eV on Mn)", "program": "dft"}, "notes": ["The remaining notes are on the crystal's structure and ground state.", "In our tests on oxides, the gap in r²SCAN with a U missed measured ones by 0.5 eV on average, and was about as often too wide as too narrow.", "r²SCAN+U can choose the wrong magnetic order, or give one to a crystal that really has none."], "structure": {"cell": {"a": 10.39, "b": 6.013, "c": 10.803, "beta": 109.83}, "sites": [["Li", "8f", 0.1845, 0.2406, 0.2905], ["Mn", "4a", 0, 0, 0], ["Mn", "4b", 0, 0.5, 0], ["Mn", "4c", 0.25, 0.25, 0], ["Te", "4e", 0, 0.7291, 0.25], ["O", "8f", 0.107, 0.2714, 0.6325], ["O", "8f", 0.1161, 0.0448, 0.8621], ["O", "8f", 0.117, 0.4904, 0.8634], ["O", "8f", 0.123, 0.271, 0.0906]], "relaxed_in": "r²SCAN+U (U = 1.7 eV on Mn)", "starting_structure": "a calculated one from the Materials Project"}, "ground_state": {"method": "r²SCAN+U", "program": "dft", "energy_above_hull_meV_per_atom": 26, "magnetic_order": "antiferromagnetic"}, "notes_on_the_results": {"notes": ["The anisotropy is not settled, since the spins' response to spin–orbit coupling comes out unstable. An unstable response may be the method's fault, or the calculated collinear order may be no minimum.", "The remaining notes are on the crystal's structure and ground state.", "Another structure of this formula, one from the Materials Project in space group Cmc2_1, lies 17 meV per atom below the crystal."]}, "run_times": {"this_calculation": ["r²SCAN single point with force-theorem magnetic anisotropy, stopped by an error, 3 runs (28 atoms, 63 k-points, spin-polarised): 81 s to 3.5 min each on 16 vCPUs (Intel Xeon), summing to 6.9 min."]}}